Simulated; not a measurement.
{"formula": "Sm3GaO6", "space_group": "Cmc2_1", "property": "effective masses", "method": {"name": "r²SCAN without spin–orbit coupling or phonons, as the bare bands' conductivity masses, averaged over each edge's carriers at 300 K", "program": "Our DFT code and BoltzTraP2 26.3.1", "known_error": "We have no test with 4f electrons in the core, and in our tests against HSE06 with spin–orbit coupling, r²SCAN's mean masses were 8% off for the electrons of 12 semiconductors and 13% off for the holes of nine, which were mostly too light."}, "notes": ["A carrier's mass is the harmonic mean over directions.", "The distance to the next band is the least at one k-point, among the states within 0.1 eV of the edge.", "Real 4f levels, which are left out, can lie within the gap, and then take the place of a band edge.", "Coordinates of k are in the reciprocal axes of the conventional cell.", "The remaining notes are on the crystal's structure and ground state.", "Sm is calculated as trivalent, with its 4f electrons held in the core, so their moment and levels are left out. Its PAW file is pslibrary's, regenerated with an added f projector that was set by agreement with VASP.", "Sm's empty 4f level may really lie below the conduction band, and narrow the gap.", "The gap in r²SCAN is usually too narrow, unless a real 4f level lies inside it."], "structure": {"cell": {"a": 9.072, "b": 11.37, "c": 5.527}, "sites": [["Sm", "4a", 0, 0.1034, 0], ["Sm", "8b", 0.1928, 0.3942, 0.0454], ["Ga", "4a", 0, 0.3077, 0.5782], ["O", "4a", 0, 0.2845, 0.2488], ["O", "4a", 0, 0.4591, 0.7121], ["O", "8b", 0.1554, 0.2386, 0.7489], ["O", "8b", 0.1597, 0.0142, 0.2742]], "relaxed_in": "r²SCAN", "starting_structure": "a measured one from the Crystallography Open Database"}, "values": {"electron_mass_mₑ": 0.49, "electron_masses_by_direction_mₑ": {"along a": 0.47, "along c": 0.49, "along b": 0.5}, "electron_density_of_states_mass_mₑ": 0.48, "effective_density_of_conduction_states_at_300_K_per_cm3": 8.2e+18, "conduction_bottom_at": "Γ", "distance_to_the_next_conduction_band_eV": 0.81, "hole_mass_mₑ": 2.2, "hole_masses_by_direction_mₑ": {"along c": 0.9, "along b": 7.8, "along a": 11}, "hole_density_of_states_mass_mₑ": 3.7, "effective_density_of_valence_states_at_300_K_per_cm3": 1.8e+20, "valence_top_at": "zone-boundary point k = (0, 1, 0)", "distance_to_the_next_valence_band_eV": 0.13}, "ground_state": {"method": "r²SCAN", "program": "our DFT code", "energy_above_hull_meV_per_atom": 0, "magnetic_order_without_4f_moments": "none"}, "run_times": {"this_property": ["Our DFT code, r²SCAN single point with band energies, 5 runs (20 atoms, 36 k-points): from 11 s (bands at 42 k-points) to 40 s (bands at 320 k-points) on 16 vCPUs (AMD EPYC), summing to 2.3 min.", "BoltzTraP2, band interpolation and Boltzmann transport (20 atoms, 7 bands, 398 irreducible k-points): 7 s on 4 vCPUs (AMD EPYC).", "Together these used 38 vCPU-minutes."]}}